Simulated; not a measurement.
{"formula": "MgMn4Sn6", "space_group": "I-42m", "property": "orbital make-up of the electronic states", "method": {"name": "r²SCAN, with Löwdin's projections of the states", "program": "our DFT code", "known_error": "In our tests on 61 crystals, our DFT code and VASP agreed within 0.05 eV on a centre and 1 point on a share nine times in ten, but another choice of orbitals often changes a share by 10 to 60% of itself, and typically moves a centre by 0.1 eV, or by 0.3 for an early metal's d and 0.7 for a metal's p."}, "notes": ["Our DFT code projects the states on free atoms' orbitals, made orthogonal by Löwdin's method, and our own script averages over energy, so counts and shares are approximate.", "A shell's centre is the mean energy of the middle 80% of its filled states, over all its element's atoms, and its marks are the means around their 10% and 90% points. Its count includes its share of the bonds, so a formally empty shell has one too.", "Energies are from the Fermi level, and states are counted down to −12 eV, or −17 for Sn 5s and Sn 5p. A shell may have gaps between its marks, so its centre is a mean and needn't be a level. Weight in a distant band can pull a mark far out, and the centre too.", "Densities of states are of both spins, and are converged to about 5%, except beside narrow peaks and in dips. Those at the Fermi level are averaged over about 0.1 eV, so beside a steep edge they take in its tail.", "The rest of the states lies in shells that aren't named, such as most elements' outer s, or in no orbital, as between the atoms. Most metals' empty p shells aren't projected on, so their neighbours' counts and shares take in part of that weight.", "These states are calculated without spin–orbit coupling, which would split Sn 5p.", "The remaining notes are on the crystal's structure and ground state.", "r²SCAN puts grey tin, the reference for Sn, about 0.1 eV per atom too far below white tin, the metal (against the real difference in Mehl et al., arXiv:2010.07168). So a metal's formation energy can be about 0.1 eV too high for each Sn atom, as our fit to measured intermetallics also finds, with a wide scatter. That changes its energy above the hull only where elemental Sn is a competing phase.", "r²SCAN can give a metal moments that are too large, or that the real one lacks, and can choose the wrong order.", "r²SCAN's large moments on Mn made several metals' volumes over 5% too large in our tests."], "caution": "The crystal's structure or ground state is in some doubt; see the notes after the results.", "structure": {"cell": {"a": 6.854, "c": 9.998}, "sites": [["Mg", "2a", 0, 0, 0], ["Mn", "8i", 0.1577, 0.1577, 0.4295], ["Sn", "4c", 0, 0.5, 0], ["Sn", "8i", 0.1743, 0.1743, 0.725]], "relaxed_in": "r²SCAN", "starting_structure": "a calculated one from the Open Quantum Materials Database"}, "values": {"filled_shells": {"Mn 3d": {"electrons_per_atom": 5.8, "centre_eV": -2.57, "lower_mark_eV": -4.3, "upper_mark_eV": -0.8}, "Sn 5s": {"electrons_per_atom": 1.6, "centre_eV": -7.44, "lower_mark_eV": -9.8, "upper_mark_eV": -2.8}, "Sn 5p": {"electrons_per_atom": 2.8, "centre_eV": -3.21, "lower_mark_eV": -7.1, "upper_mark_eV": -0.9}}, "states_at_the_fermi_level_per_eV_per_atom": 0.43, "mean_states_per_eV_per_atom_in_ranges_from_the_fermi_level": {"−1.5 to 0 eV": 0.56, "−0.3 to 0 eV": 0.46, "0 to 0.3 eV": 0.52, "0 to 1.5 eV": 0.63}, "shares_at_the_fermi_level_percent": {"Mn 3d": 51, "Sn 5p": 34, "Sn 5s": 6, "the rest": 9}, "states_at_the_fermi_level_per_eV_per_atom_of_its_element": {"Mn 3d": 0.61, "Sn 5s": 0.045, "Sn 5p": 0.27}}, "ground_state": {"method": "r²SCAN", "program": "our DFT code", "energy_above_hull_meV_per_atom": 146, "magnetic_order": "antiferromagnetic"}, "notes_on_the_results": {"notes": ["Within 1.5 eV of the Fermi level the density of states, per eV and atom and averaged over about 0.1 eV, is highest (0.76) at +1.40 eV. Within 1.5 eV of the Fermi level it is lowest (0.41) at −0.10 eV.", "The remaining notes are on the crystal's structure and ground state.", "In its magnetic order, a distortion strains the crystal by up to 0.8% and shifts atoms by up to 0.03 Å, which is averaged out in the structure that is given."]}, "run_times": {"this_property": ["Our DFT code, r²SCAN single point with density of states (22 atoms, 100 k-points, 700-point k-mesh for the density of states, spin-polarised): 4.2 min on 16 vCPUs (AMD EPYC)."]}}